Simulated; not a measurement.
{"formula": "HoBe13", "space_group": "Fm-3c", "property": "vacancy", "of": {"defect": "Ho vacancy", "charge": 0}, "method": {"name": "r²SCAN supercell, relaxed in a fixed cell", "program": "our DFT code", "known_error": "In 25 pure metals the vacancy's energy was 0.3 eV from the measured one on average and up to 1.1 eV off; no alloy or metallic compound was checked, and of magnetic compounds only two oxides, whose O vacancies were 0.3 and 0.9 eV too high."}, "notes": ["It is in a supercell of 112 atoms that repeats every 10.2 Å.", "Its cell was run without spin, so no moment was looked for.", "The 4f electrons of Ho are held in the core, so their moments are left out, and their number can't change beside a vacancy.", "In the compound the chemical potential of Ho is at most its element's, and wherever it is lower, the vacancy costs less by as much.", "The remaining notes are on the crystal's structure and ground state.", "Ho is calculated as trivalent, with its 4f electrons held in the core, so their moment and levels are left out. Its PAW file is pslibrary's, regenerated with an added f projector that was set by agreement with VASP."], "caution": "Some of these results are doubtful; see the notes after them.", "structure": {"cell": {"a": 10.161}, "sites": [["Ho", "8a", 0.25, 0.25, 0.25], ["Be", "8b", 0, 0, 0], ["Be", "96i", 0, 0.1141, 0.1766]], "relaxed_in": "r²SCAN", "starting_structure": "a calculated one from the Materials Project"}, "values": {"formation_energy_with_its_atom_put_in_its_element_eV": 5.09, "the_same_with_no_atom_moved_eV": 5.17, "element_as": "hcp Ho (space group P6_3/mmc; taken without spin, though weak 5d moments would lower that metal by about 20 meV per atom in r²SCAN with 4f frozen)", "change_of_net_moment_without_4f_moments_muB": null}, "ground_state": {"method": "r²SCAN", "program": "our DFT code", "energy_above_hull_meV_per_atom": 0, "magnetic_order_without_4f_moments": "none"}, "notes_on_the_results": {"notes": ["The energy with no atom moved is rough, since it adds the gain by relaxing as found on the relaxation's coarser k-points.", "Relaxing moves the nearest atoms: 24 Be by 0.01 Å outwards.", "The final run's finer k-points lowered the vacancy's energy by 0.18 eV, which is included. A learned potential (PET-OMat) gave DFT its first guess, and found no other low minimum by pushing the atoms around this vacancy."]}, "run_times": {"this_property": ["Choice of a supercell: 1 s on 16 vCPUs (AMD EPYC).", "The learned potential PET-OMat, relaxations of a supercell with a vacancy (111 atoms, 1 defect position): 40 s on 16 vCPUs (Intel Xeon).", "Our DFT code, r²SCAN relaxation in a fixed cell, 2 runs (3×3×3 k-mesh): 19 s (111 atoms, 3 steps) and 35 s (112 atoms, 4 steps) on 16 vCPUs (Intel Xeon).", "Our DFT code, r²SCAN single point, 3 runs: from 5 s (28 atoms, 8×8×8 k-mesh) to 20 s (111 atoms, 128 k-points) on 16 vCPUs, summing to 42 s.", "Our DFT code, r²SCAN single point (28 atoms, 108 k-points): 10 s on 4 vCPUs (Intel Xeon).", "Together these used 37 vCPU-minutes.", "Its runs, timed or not, include those on the perfect crystal, but not any shared ones behind its element's energy."]}}